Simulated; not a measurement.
{"formula": "ZrCrAl", "space_group": "Amm2", "property": "magnetocrystalline anisotropy and orbital moments", "method": {"name": "r²SCAN with spin–orbit coupling, in the projected form, by second variation, summed by tetrahedra, without the spins' canting", "program": "dft", "known_error": "On 20 ferromagnetic metals in our tests, given their measured structures and orders, it had the measured easy direction for 16 and the anisotropy constant within a factor of two for 10, but another order can reverse its sign. r²SCAN has no unique form for spins that can tilt. On 60 random magnets with small cells, in the DFT code but with smearing, older PAW data and coarser k-meshes, the spin–orbit part in its multicollinear form, which we trust less, differed from the projected form's by a median of 21%, and had the other sign for 6."}, "notes": ["The anisotropy field is 2K/M, the magnetic hardness is √(K/μ₀M²), and the bound on the energy product is for a coercivity as large as that field.", "The anisotropy is for 0 K, and includes the dipolar energy. We haven't tested the orbital moments against measurements.", "The remaining notes are on the crystal's structure and ground state.", "r²SCAN puts the magnetic metals Cr, Fe and Co too low in energy beside many of their compounds, so one that has been made can seem unstable, most of all where that element is among its competing phases.", "r²SCAN can give a metal moments that are too large, or that the real one lacks, and can choose the wrong order.", "r²SCAN's large moments on Cr made several metals' volumes over 5% too large in our tests."], "structure": {"cell": {"a": 8.592, "b": 5.43, "c": 9.027}, "sites": [["Zr", "4c", 0.1797, 0, 0], ["Zr", "4c", 0.3099, 0, 0.3314], ["Cr", "2a", 0, 0, 0.498], ["Cr", "2b", 0.5, 0, 0.8333], ["Cr", "4d", 0, 0.2423, 0.2591], ["Al", "4c", 0.2459, 0, 0.6688], ["Al", "4e", 0.5, 0.2449, 0.0775]], "relaxed_in": "r²SCAN", "starting_structure": "a calculated one from the Alexandria database"}, "values": {"anisotropy_constant_MJ_per_m3": 0.26, "anisotropy_energy_meV_per_magnetic_atom": 0.087, "easy_axis": "b", "hard_axis": "c", "direction_is_clear_of_the_k_point_error": true, "anisotropy_field_T": 3.0, "magnetic_hardness_parameter": 2.58, "bound_on_the_energy_product_kJ_per_m3": 10, "spin_magnetisation_T": 0.22, "orbital_moments_μB": {"spins along b": {"Zr1": -0.016, "Zr2": -0.016, "Cr1": -0.021, "Cr2": -0.02, "Cr3": -0.025}, "spins along a": {"Zr1": -0.016, "Zr2": -0.016, "Cr1": -0.017, "Cr2": -0.02, "Cr3": -0.021}}}, "ground_state": {"method": "r²SCAN", "program": "dft", "energy_above_hull_meV_per_atom": 84, "magnetic_order": "ferrimagnetic"}, "notes_on_the_results": {"notes": ["In the calculated order, spins are opposed in all of the Cr1–Cr3 pairs at 2.53 Å and in none of the Cr3–Cr3 pairs at 2.63 Å. An element's sites are numbered as they come in the structure. The real crystal's pattern can be another.", "Spin–orbit coupling is added to the collinear state by second variation. In r²SCAN the spin moments within atomic spheres are Zr1 −0.42, Zr2 −0.41, Cr1 −2.82, Cr2 3.07, Cr3 2.86 μB. The magnetic atoms are taken to be those of Cr1, Cr2 and Cr3.", "The easiest direction is b. Spins along a cost 0.087 meV per magnetic atom more, and along c, the hardest, 0.160. The barrier between the first two is K = 0.264 MJ/m³, to within about 0.026 from the k-points and how they are summed.", "In meV per magnetic atom, the energy along a less that along b is made of +0.065 from spin–orbit coupling in second variation with smearing, +0.006 from removing the smearing and +0.016 from the dipolar fields between the atoms (without a sample's shape). Half the change in each element's spin–orbit energy is Zr +0.052, Cr +0.012, Al −0.001. That splits what two elements cause together equally between them, and would add up to the first part if second order were exact.", "Orbital moments are means over a site's atoms, projected on orthogonalised (Löwdin) atomic orbitals, in second variation, and positive where parallel to the atom's spin.", "The dipolar part is summed over the spin density of the run without spin–orbit coupling. It leaves out each atom's field on itself, taking an atom to be all the points that lie nearest to it. With touching spheres as the atoms, it would be +0.015 meV per magnetic atom, in place of +0.016.", "In its projected form, r²SCAN sees the spin density only along the direction that is being tested, so a tilt of the spins away from that direction has no exchange field. Symmetry lets the spins cant when they lie along some of these directions. The projected form leaves out the energy of that canting, which can exceed the whole anisotropy, and reverse its sign.", "The finest k-mesh has 1,440 points. The directions' energies are summed on it by tetrahedra, which have no smearing but converge more slowly with the k-mesh. The density, the spin and orbital moments and the elements' shares have a Gaussian smearing of 0.1 eV. The PAW data and the cutoff, of 528 eV, are the defaults of the DFT code."]}, "run_times": {"this_property": ["r²SCAN single point (12 atoms, 180 k-points, spin-polarised): 34 s on 4 vCPUs (Intel Xeon).", "NumPy and SciPy, dipolar sum over the spin density: 5 s on 4 vCPUs (Intel Xeon).", "r²SCAN single point with force-theorem magnetic anisotropy, continued from the converged state (12 atoms, 180 k-points, 1,440-point k-mesh for the non-self-consistent bands, spin-polarised): 4.4 min on 4 vCPUs (Intel Xeon).", "Together these used 20 vCPU-minutes."]}}